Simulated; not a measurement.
{"formula": "ScTi2InN", "space_group": "P4/mmm", "property": "Bader charges", "method": {"name": "r²SCAN, with Bader's analysis of the density", "program": "our DFT code", "known_error": "In our tests on over 100 crystals, our DFT code's and VASP's mean charges of an element differed by 0.01 e in the median, and by about 0.3 e at most, in perchlorates, where our DFT code's match a calculation with all the electrons."}, "notes": ["A Bader charge is not an oxidation state: in a salt it's usually smaller, and in an alloy it also counts how the atoms share the space.", "Our own script averages the atoms' charges, and gives any maximum of the density on a bond between two like atoms of a non-metal or metalloid to those atoms.", "Electrons between the atoms, as in an electride, count as an atom's unless the density has a maximum there.", "The remaining notes are on the crystal's structure and ground state.", "r²SCAN can give a metal moments that are too large, or that the real one lacks, and can choose the wrong order."], "values": {"mean_charges_e": {"Sc": 1.47, "Ti": 1.16, "In": -1.73, "N": -2.05}, "mean_basin_volumes_Å3": {"Sc": 10.9, "Ti": 12.3, "In": 30.0, "N": 13.0}}, "structure": {"cell": {"a": 4.184, "c": 4.487}, "sites": [["Sc", "1a", 0, 0, 0], ["Ti", "2e", 0, 0.5, 0.5], ["In", "1c", 0.5, 0.5, 0], ["N", "1b", 0, 0, 0.5]], "relaxed_in": "r²SCAN", "starting_structure": "a calculated one from the Alexandria database"}, "ground_state": {"method": "r²SCAN", "program": "our DFT code", "energy_above_hull_meV_per_atom": 43, "magnetic_order": "antiferromagnetic"}, "run_times": {"this_property": ["Our DFT code, r²SCAN single point with Bader charges (20 atoms, 288 k-points, spin-polarised): 41 s on 16 vCPUs (AMD EPYC)."]}}